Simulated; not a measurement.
{"material": "amorphous Sb₄₅Ge₁₉S₃₆", "nominal_atomic_percent": {"Ge": 19.0, "S": 36.0, "Sb": 45.0}, "how_its_cells_were_made": "A learned potential (a NEP) cooled 6 melts of about 100 atoms (starting temperature 1200 K) at 0.7 K/ps, under 0.3 GPa, and another, PET-MAD, annealed them. VASP, in r²SCAN+rVV10 without spin, then relaxed each glass's atoms and volume at 0 K. The melts were cooled under a load, which was chosen to bring six trial glasses near their measured densities. So fast a quench leaves more disorder than a real glass has, and the composition may really crystallise or unmix.", "cell": "Number 5 of 6. One cell's values scatter about the glass's.", "atoms_in_the_cell": {"Ge": 19, "S": 35, "Sb": 44}, "structure": {"method": "A learned potential's quench, last relaxed in r²SCAN+rVV10 by our DFT code.", "cubic_cell_side_angstrom": 14.036, "positions_angstrom": {"Ge": [[4.48, 2.51, 10.95], [9.87, 4.8, 2.24], [13.45, 13.71, 6.89], [9.27, 3.6, 8.55], [11.02, 2.64, 2.9], [8.3, 0.82, 4.85], [7.23, 12.05, 9.72], [11.13, 7.68, 4.8], [1.12, 2.3, 4.15], [9.99, 10.19, 11.13], [11.55, 6.63, 2.63], [2.44, 3.28, 8.84], [0.24, 0.01, 3.63], [6.42, 5.41, 8.87], [4.65, 4.28, 5.72], [9.63, 6.99, 9.42], [6.94, 11.7, 5.93], [9.13, 9.52, 2.33], [11.31, 4.05, 12.97]], "S": [[9.23, 11.23, 12.94], [5.15, 12.95, 5.0], [13.67, 5.79, 2.82], [9.45, 4.78, 14.02], [0.54, 7.96, 9.96], [12.48, 3.38, 0.78], [2.89, 12.23, 12.86], [1.41, 5.3, 8.0], [6.21, 11.52, 11.65], [3.75, 8.91, 11.39], [11.29, 7.83, 8.29], [13.7, 13.91, 1.42], [0.88, 12.3, 9.91], [10.09, 2.25, 5.23], [1.67, 4.98, 11.51], [5.83, 11.59, 8.09], [0.39, 2.37, 9.61], [11.84, 12.46, 7.98], [8.35, 13.53, 6.62], [9.39, 8.02, 11.39], [5.88, 6.0, 10.91], [9.1, 10.9, 9.23], [3.37, 2.19, 13.01], [4.63, 5.64, 7.61], [3.83, 0.33, 10.07], [6.54, 2.6, 0.66], [7.62, 0.19, 9.83], [9.98, 4.95, 10.21], [6.58, 2.25, 5.05], [7.05, 3.27, 8.93], [12.39, 13.82, 4.86], [12.44, 6.06, 12.57], [12.2, 10.19, 10.93], [7.91, 6.85, 7.94], [3.54, 0.89, 2.21]], "Sb": [[5.08, 7.94, 5.09], [11.18, 12.49, 0.03], [13.84, 5.6, 9.96], [2.83, 7.21, 9.32], [8.53, 8.26, 4.64], [6.22, 8.48, 11.07], [1.85, 0.03, 11.5], [9.79, 0.95, 0.97], [2.82, 2.28, 6.28], [2.34, 3.01, 1.93], [13.2, 10.01, 1.01], [1.64, 12.08, 6.79], [2.78, 8.18, 1.74], [0.11, 9.74, 3.74], [13.03, 2.25, 7.61], [4.97, 0.76, 0.16], [8.44, 0.67, 12.16], [3.17, 6.03, 4.22], [11.82, 5.86, 6.63], [11.82, 10.27, 5.31], [7.69, 6.33, 2.66], [1.16, 8.8, 13.38], [1.91, 11.98, 3.94], [9.18, 4.56, 6.07], [4.33, 6.38, 0.18], [8.04, 13.45, 2.58], [0.66, 5.86, 13.6], [12.54, 12.57, 10.35], [13.01, 3.94, 4.34], [0.28, 1.88, 0.13], [10.93, 8.28, 0.66], [0.89, 7.84, 5.88], [11.2, 1.58, 11.63], [6.81, 10.08, 1.07], [3.88, 11.38, 10.75], [5.31, 0.73, 6.6], [6.91, 7.56, 13.79], [5.16, 4.81, 2.49], [6.97, 3.07, 12.29], [13.74, 9.96, 7.46], [4.67, 9.94, 3.0], [3.18, 9.12, 6.99], [10.55, 1.31, 8.82], [10.4, 11.82, 2.77]]}}, "density": {"method": "The volume that VASP's r²SCAN+rVV10 gave after the learned potential's quench.", "known_error": "It was about 4% under the measured density in 32 chalcogenide glasses and films.", "g_per_cm3": 4.72}, "thermal_conductivity": {"method": "Calculated by the harmonic theory of Allen and Feldman, in r²SCAN+rVV10 without spin, by our plane-wave PAW DFT code. That relaxed the cell's atoms again at its volume, to 0.003 eV/Å, and found its force constants by perturbation theory, at 300 eV and Γ. They were interpolated to 4×4×4 wavevectors. The long-ranged forces of the Born charges are left out in this cell, where the filled and empty levels at that k-point, which may be a defect's, lie within 0.5 eV, and the levels there are smeared by 0.05 eV. A mode's diffusivity sums its couplings to the others by the heat flux, and we gave that sum's delta function a Gaussian's standard deviation of 0.46 meV, which is four spacings of the lower half of the modes. The modes have Bose–Einstein statistics, and the structure is frozen at every temperature. Anharmonicity, the long free paths of sound waves, any electrons' heat and a film's interfaces are left out.", "known_error": "It usually reads low, and it failed its check on changes. For about 35 chalcogenide glasses and films at room temperature, it gave a median of about 0.75 of the measured value, and 0.6 to 1.15 for eight in ten. Most bulk selenides read about 0.7, as did Ge₂Sb₂Te₅, the best-measured film, while one laboratory's films and two Te-rich glasses mostly read high. It followed the changes among bulk Ge–Ga–Se glasses, but among like tellurides it did worse than assuming none. Other temperatures are unchecked, and many such glasses soften or crystallise below 600 K.", "at_300_k_w_per_m_k": 0.158, "along_x_y_and_z_at_300_k_w_per_m_k": [0.161, 0.161, 0.153], "by_temperature_w_per_m_k": {"100 K": 0.141, "150 K": 0.151, "200 K": 0.155, "250 K": 0.157, "300 K": 0.158, "400 K": 0.159, "500 K": 0.16, "600 K": 0.16}}, "run_times": ["r²SCAN+rVV10 relaxation, perturbation theory and Allen–Feldman sums in our DFT code (98 atoms): 665 s on 16 vCPUs (AMD EPYC)."]}